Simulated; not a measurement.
{"formula": "ZrTa2", "space_group": "Fd-3m", "property": "electric field gradients and quadrupole couplings", "method": {"name": "r²SCAN", "program": "dft", "known_error": "In our tests on 74 crystals, none a known magnet or with a U, 83 quadrupole couplings lay typically 10% from the measured ones, but small ones can be far off, and in four salts with nearly degenerate d orbitals Fe's Mössbauer splittings were mostly 1.6 to 3 times too large."}, "notes": ["The gradients are for atoms at rest. Vzz is the tensor's principal value of largest size. A coupling is the size of eQVzz/h, for the isotope's tabulated quadrupole moment Q (Stone, IAEA, INDC(NDS)-0833, 2021).", "Spin–orbit coupling is left out, which can move the gradients at and beside Ta. In our tests it moved some heavy elements' by next to nothing, and Bi's in Bi₂Se₃ by over half.", "The gradients are those of the magnetic state, whose order, uneven filling of the orbitals or slight distortion can give a site a gradient or an asymmetry that the structure's symmetry forbids. Where it makes a site's atoms differ, the largest is given. An NQR line leaves out the hyperfine field of that order, which would split it."], "caution": "The crystal's structure or ground state is in some doubt; see the notes after the results.", "values": {"sites": {"Zr": {"Vzz_1e21_V_per_m2": 0.0}, "Ta": {"Vzz_1e21_V_per_m2": 3.61, "asymmetry": 0.0, "Vzz_axis": "along ⟨111⟩", "isotope": "181Ta", "quadrupole_coupling_size_MHz": 277, "highest_NQR_line_MHz": 59.3}}}, "structure": {"origin_choice": 2, "cell": {"a": 7.861}, "sites": [["Zr", "8a", 0.125, 0.125, 0.125], ["Ta", "16d", 0.5, 0.5, 0.5]], "relaxed_in": "r²SCAN", "starting_structure": "a calculated one from the Open Quantum Materials Database"}, "ground_state": {"method": "r²SCAN", "program": "dft", "energy_above_hull_meV_per_atom": 97, "magnetic_order": "ferromagnetic"}, "notes_on_the_results": {"notes": ["Among the atoms of Ta, Vzz lies along 4 different directions.", "By Löwdin's projections, Ta's d orbitals hold 4.21 electrons, and dxy + dx²−y² − (dxz + dyz)/2 − dz² is −0.16, with z along the axis of Vzz. These counts move charge from anions to cations, so they compare only between sites with like neighbours, and to about 0.03 electron. A positive imbalance makes Vzz more positive, but uneven p orbitals, which aren't counted, often outweigh it.", "The remaining notes are on the crystal's structure and ground state.", "Another structure of this formula, one built by analogy with a form of ZrV₂, in space group P6_3/mmc, lies 35 meV per atom below the crystal.", "DFT often gives a metal weak moments that the real one lacks, so this one's may not be real.", "Spin–orbit coupling takes the ground state's largest spin moment from 0.32 to 0.16 μB."]}, "run_times": {"this_property": ["r²SCAN single point with electric field gradients (6 atoms, 15×15×15 k-mesh, spin-polarised): 37 s on 16 vCPUs (Intel Xeon).", "r²SCAN single point with electric field gradients (6 atoms, 12×12×12 k-mesh, spin-polarised): 23 s on 4 vCPUs (AMD EPYC).", "r²SCAN single point (6 atoms, 9×9×9 k-mesh, spin-polarised): 14 s on 4 vCPUs (AMD EPYC).", "Together these used 12 vCPU-minutes."]}}